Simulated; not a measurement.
{"formula": "Na2C6O6S2Cl4·2H2O", "space_group": "P2_1/c", "property": "effective masses", "method": {"name": "r²SCAN+rVV10 without spin–orbit coupling or phonons, as the bare bands' conductivity masses, averaged over each edge's carriers at 300 K", "program": "The DFT code and BoltzTraP2 26.3.1"}, "notes": ["A carrier's mass is the harmonic mean over directions.", "The distance to the next band is the least at one k-point, among the states within 0.1 eV of the edge.", "Values are capped at 50 mₑ. A heavier mass is only rough, and the interpolation's noise can make it far too light.", "Coordinates of k are in the reciprocal axes of the conventional cell.", "The remaining notes are on the crystal's structure and ground state.", "The gap in r²SCAN+rVV10 is typically 20 to 30% too narrow, by our tests."], "caution": "Some of these results are doubtful; see the notes after them.", "structure": {"cell": {"a": 11.457, "b": 5.545, "c": 10.62, "beta": 91.78}, "sites": [["Na", "4e", 0.123, 0.0253, 0.2009], ["H", "4e", 0.107, 0.1344, 0.889], ["H", "4e", 0.1119, 0.5037, 0.2623], ["C", "4e", 0.3761, 0.5086, 0.0122], ["C", "4e", 0.429, 0.1637, 0.4363], ["C", "4e", 0.4491, 0.6754, 0.0745], ["O", "4e", 0.0667, 0.1146, 0.8076], ["O", "4e", 0.1815, 0.2375, 0.5364], ["O", "4e", 0.1802, 0.6141, 0.8978], ["O", "4e", 0.1861, 0.6599, 0.1261], ["S", "4e", 0.2171, 0.5132, 0.0187], ["Cl", "4e", 0.3464, 0.1343, 0.8484], ["Cl", "4e", 0.3968, 0.5949, 0.6652]], "relaxed_in": "r²SCAN+rVV10", "starting_structure": "a measured one from the Crystallography Open Database"}, "values": {"electron_mass_mₑ": 6.7, "electron_masses_by_direction_mₑ": {"along b": 2.6, "along c": 16, "normal to the bc plane": "over 50"}, "electron_density_of_states_mass_mₑ": 8.9, "effective_density_of_conduction_states_at_300_K_per_cm3": 6.7e+20, "conduction_bottom_at": "zone-boundary point k = (0, 0.5, 0.5)", "distance_to_the_next_conduction_band_eV": 0.0, "hole_mass_mₑ": 1.8, "hole_masses_by_direction_mₑ": {"along b": 1.1, "along c": 1.3, "normal to the bc plane": "over 50"}, "hole_density_of_states_mass_mₑ": 2.7, "effective_density_of_valence_states_at_300_K_per_cm3": 1.1e+20, "valence_top_at": "Γ", "distance_to_the_next_valence_band_eV": 0.35}, "ground_state": {"method": "r²SCAN+rVV10", "program": "dft", "energy_above_hull_meV_per_atom": 229, "magnetic_order": "none"}, "notes_on_the_results": {"notes": ["Electrons, whose edge lies at the zone-boundary point k = (0, 0.5, 0.5): 2.65 mₑ along b, 16.4 along c and 170 normal to the bc plane, with a harmonic mean of 6.75. Their density-of-states mass, with all bands and valleys, is 8.95 mₑ. Two bands meet at the edge, to within 5 meV.", "Holes, whose edge lies at Γ: 1.13 mₑ along b, 1.26 along c and over 3000 normal to the bc plane, with a harmonic mean of 1.79. Their density-of-states mass, with all bands and valleys, is 2.67 mₑ. At the edge's own wavevector, the next band lies 0.60 eV lower. Among the states within 0.1 eV of the edge, that vertical distance falls to about 0.35 eV."], "on_the_method": {"known_error": "We have no test on bands as narrow as its electrons', whose masses depend strongly on the functional, and whose real carriers often hop as small polarons, while in our tests the holes' masses of nine semiconductors were 13% off HSE06's."}}, "run_times": {"this_property": ["r²SCAN+rVV10 single point with band energies, 7 runs (52 atoms, 16 k-points): from 7 s (bands at 1 k-point) to 72 s (bands at 320 k-points) on 16 vCPUs (AMD EPYC), summing to 4.8 min.", "BoltzTraP2, band interpolation and Boltzmann transport (52 atoms, 6 bands, 534 irreducible k-points): 9 s on 4 vCPUs (AMD EPYC).", "Together these used 77 vCPU-minutes."]}}